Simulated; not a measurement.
{"formula": "KU2(PO4)3", "space_group": "R-3c", "property": "relaxed structure and formation energy", "method": {"name": "r²SCAN+U (U = 1 eV on uranium)", "program": "dft", "known_error": "On oxides and halides of Ce and uranium in our tests, it missed measured formation enthalpies by 0.04 eV per atom on average."}, "notes": ["A learned potential took the relaxation's first steps, and DFT finished it. No distortion of lower symmetry was looked for, except any that an order of spins or orbitals brings, so the crystal may be unstable against one.", "The values with spin–orbit coupling rest on a further run, with no atom moved and the spins started along c. All the others leave it out.", "The hull is built from a list of measured and predicted phases of these elements, in the same method. Most of those were relaxed by a learned potential and then loosely by DFT, which in a few left the potential's cell as it was.", "The energies of the metals with a U, and of O₂, F₂ and Cl₂, each have a shift that is fitted to measured formation enthalpies.", "A label such as O1 counts that element's sites, in the structure's order.", "Our list of phases has no other structure of this formula, so none was compared.", "The moments on uranium are the spins alone, without the orbital moment, which opposes the spin and is usually as large or larger. The real moments on uranium, and their order, may be quite different, or they may vanish.", "Uranium has no stable isotope, so this crystal is radioactive.", "The formation energy isn't corrected for spin–orbit coupling.", "In our tests on UO₂, CeO₂ and CeF₃, the gap in r²SCAN+U was about 1 to 3 eV too narrow (against the measured gaps in Chen and Kaltsoyannis, J. Phys. Chem. C 126, 11426, 2022; Lukens et al., Chemical Science, 2023; and Itoh et al., Journal of Luminescence, 2009).", "With spin–orbit coupling a gap in r²SCAN+U is usually too narrow, so it needn't be nearer the real one than the gap without.", "r²SCAN+U can choose the wrong magnetic order, or give one to a crystal that really has none."], "caution": "Some of these results are doubtful; see the notes after them.", "values": {"formation_energy_eV_per_atom": -2.981, "energy_above_hull_meV_per_atom": 0, "band_gap_eV": 1.84, "gap_is_direct": true, "least_direct_gap_eV": 1.84, "density_g_per_cm3": 4.36, "volume_Å3_per_atom": 16.95, "magnetic_order": "ferromagnetic", "kind_of_order_is_decided_in_this_method": false, "net_moment_μB_per_formula_unit": 4.0, "band_gap_with_spin_orbit_eV": 1.73, "dimensions_of_bonding": 3, "is_polar": false, "nearest_neighbours_Å": {"P–O": 1.54, "U–O": 2.24, "K–O": 2.87}, "neighbours": {"K": "6 O at 2.87 Å", "U": "6 O (3 at 2.24 and 3 at 2.27 Å) [UO₆ octahedron, angles 83 to 93°]", "P": "4 O at 1.54 Å", "O1": "1 P at 1.54 Å, 1 U at 2.27 Å and 1 K at 2.87 Å", "O2": "1 P at 1.54 Å and 1 U at 2.24 Å"}, "shortest_distances_of_other_pairs_Å": {"K–U": 3.73}, "lowest_mixture_of_other_formulas": [{"formula": "U2O(PO4)2", "space_group": "Cmce", "share_of_atoms": 0.361, "formation_energy_eV_per_atom": -3.119, "structure_is_from": "the Materials Project"}, {"formula": "K2U(PO4)2", "space_group": "P-3", "share_of_atoms": 0.361, "formation_energy_eV_per_atom": -2.854, "structure_is_by_analogy": true}, {"formula": "UP2O7", "space_group": "Pna2_1", "share_of_atoms": 0.278, "formation_energy_eV_per_atom": -2.893, "structure_is_from": "the Materials Project"}], "energy_above_that_mixture_meV_per_atom": -20}, "structure": {"cell": {"a": 9.205, "c": 24.94}, "sites": [["K", "6b", 0, 0, 0], ["U", "12c", 0, 0, 0.1497], ["P", "18e", 0.2946, 0, 0.25], ["O", "36f", 0.0203, 0.1982, 0.9086], ["O", "36f", 0.0278, 0.2137, 0.2001]], "relaxed_in": "r²SCAN+U (U = 1 eV on uranium)", "before_relaxation": {"source": "a calculated one from the Materials Project", "space_group": "R-3c", "cell": {"a": 9.236, "c": 25.13}, "sites": [["K", "6b", 0, 0, 0], ["U", "12c", 0, 0, 0.1503], ["P", "18e", 0.2938, 0, 0.25], ["O", "36f", 0.0206, 0.1984, 0.9073], ["O", "36f", 0.0317, 0.2143, 0.2002]]}}, "notes_on_the_results": {"notes": ["Another state ties with parallel spins, which are shown by convention.", "The lowest orders that were compared lie within 1 meV per magnetic atom of each other, so in this method the crystal would order only below about 10 K, if at all, unless other pairs of spins couple more strongly.", "Through its 6 O, U shares corners with 6 P. Through its 4 O, P shares corners with 4 U. That count leaves out K.", "The formation energy is relative to bcc K, uranium's fitted energy, black P (measured enthalpies usually start from red P or else from white P, which lies higher) and O₂'s fitted energy.", "The relaxed crystal is itself among the listed phases, one from the Materials Project, and the Materials Project or the COD lists a sample in its space group.", "The magnetic order is undecided, since the lowest states are too close to rank with confidence.", "The gap depends on the order: in r²SCAN+U and on the same k-points, another state, with opposed spins and no net moment, has a gap that is 0.09 eV wider.", "An order of the f orbitals strains the crystal by up to 0.6% and shifts atoms by up to 0.05 Å, which is averaged out in the structure that is given.", "Occupations of the f shells' natural orbitals, out of 1 for each spin, with U = 1 eV on uranium: U, majority 1.00, 0.99, 0.11 × 2, 0.07, 0.04 × 2 and minority 0.08 × 3, 0.04 × 2, 0.03, 0.00. These 5f orbitals are found without spin–orbit coupling, which would mix them, so the real states are combinations of them.", "The electrons with a U may settle in several states, and this is the lowest that a search found in this cell. The orbitals with a U have less symmetry than the starting structure, and the atoms were free to follow.", "The band gap is direct, at the zone-boundary point k = (0, 0.5, 1). Both edges of the gap belong to the majority spin. The valence bands are as high at Γ, to within 0.01 eV. Here k is in the reciprocal axes of the conventional cell."]}, "run_times": {"relaxation_and_ground_state": ["The learned potential PET-OMat, first guess at the structure, which DFT may not use (36 atoms): 14 s on 4 vCPUs (AMD EPYC).", "r²SCAN+U single point, 6 runs (36 atoms): from 26 s (16 k-points, light settings) to 5.7 min (16 k-points, spin-polarised) on 4 vCPUs (AMD EPYC), summing to 13 min.", "r²SCAN+U single point, 15 runs (spin-polarised): from 23 s (36 atoms, 16 k-points, light settings) to 4.0 min (72 atoms, 36 k-points) on 16 vCPUs (AMD EPYC), summing to 20 min.", "r²SCAN+U search for the lowest filling of the orbitals, 3 runs (36 atoms, spin-polarised, light settings): from 65 s (6 k-points) to 15 min (9 k-points) on 4 vCPUs (AMD EPYC), summing to 19 min.", "r²SCAN+U single point, with its SCF unconverged (36 atoms, 16 k-points, spin-polarised): 7.6 min on 4 vCPUs (AMD EPYC).", "r²SCAN+U relaxation, 6 runs (36 atoms, spin-polarised): from 3.2 min (16 k-points, 7 steps) to 9.0 min (72 k-points, 2 steps) on 16 vCPUs (AMD EPYC), summing to 34 min.", "r²SCAN+U single point with band energies, 3 runs (36 atoms, spin-polarised): from 40 s (16 k-points, bands at 16 k-points) to 96 s (72 k-points, bands at 50 k-points) on 16 vCPUs (AMD EPYC), summing to 3.5 min.", "r²SCAN+U+SOC single point with band energies, 2 runs (36 atoms, 16 k-points): 10 min (bands at 16 k-points) and 73 min (with a search for the band edges over many further k-points) on 16 vCPUs (AMD EPYC).", "Together these used 40 vCPU-hours."]}}